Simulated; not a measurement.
{"formula": "Nb2RhIr5", "space_group": "Pbam", "property": "Bader charges", "method": {"name": "r²SCAN, with Bader's analysis of the density", "program": "our DFT code", "known_error": "In our tests on over 100 crystals, our DFT code's and VASP's mean charges of an element differed by 0.01 e in the median, and by about 0.3 e at most, in perchlorates, where our DFT code's match a calculation with all the electrons."}, "notes": ["A Bader charge is not an oxidation state: in a salt it's usually smaller, and in an alloy it also counts how the atoms share the space.", "Our own script averages the atoms' charges, and gives any maximum of the density on a bond between two like atoms of a non-metal or metalloid to those atoms.", "Electrons between the atoms, as in an electride, count as an atom's unless the density has a maximum there.", "The values leave out spin–orbit coupling."], "values": {"mean_charges_e": {"Nb": 1.65, "Rh": -0.32, "Ir": -0.6}, "mean_basin_volumes_Å3": {"Nb": 11.1, "Rh": 14.4, "Ir": 16.3}}, "structure": {"cell": {"a": 5.502, "b": 11.01, "c": 3.899}, "sites": [["Nb", "4g", 0.2499, 0.1247, 0], ["Rh", "2b", 0, 0, 0.5], ["Ir", "2d", 0, 0.5, 0.5], ["Ir", "4g", 0.2502, 0.3748, 0], ["Ir", "4h", 0.0007, 0.749, 0.5]], "relaxed_in": "r²SCAN", "starting_structure": "a calculated one from the Alexandria database"}, "ground_state": {"method": "r²SCAN", "program": "our DFT code", "energy_above_hull_meV_per_atom": 6, "magnetic_order": "none"}, "run_times": {"this_property": ["Our DFT code, r²SCAN single point with Bader charges (16 atoms, 378 k-points): 30 s on 16 vCPUs (Intel Xeon)."]}}